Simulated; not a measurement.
{"formula": "Li4SnS4", "space_group": "Pnma", "property": "electric field gradients and quadrupole couplings", "method": {"name": "r²SCAN", "program": "dft", "known_error": "In our tests on 74 crystals, 83 quadrupole couplings of various elements lay typically 10% from the measured ones, and within 25% four times in five, though small ones can be far off."}, "notes": ["The gradients are for atoms at rest. Vzz is the tensor's principal value of largest size. A coupling is the size of eQVzz/h, for the isotope's tabulated quadrupole moment Q (Stone, IAEA, INDC(NDS)-0833, 2021). A site's number counts its element's sites in the structure's order.", "Spin–orbit coupling is left out, which can move the gradients at and beside Sn. In our tests it moved some heavy elements' by next to nothing, and Bi's in Bi₂Se₃ by over half.", "The remaining notes are on the crystal's structure and ground state.", "The gap in r²SCAN is typically 20 to 30% too narrow, by our tests."], "caution": "The crystal's structure or ground state is in some doubt; see the notes after the results.", "values": {"sites": {"Li1": {"Vzz_1e21_V_per_m2": 0.09, "asymmetry": 0.65, "Vzz_axis": "towards a neighbouring S", "isotope": "7Li", "quadrupole_coupling_size_MHz": 0.087, "highest_NQR_line_MHz": 0.047}, "Li2": {"Vzz_1e21_V_per_m2": 0.068, "asymmetry": 0.75, "Vzz_axis": "towards a neighbouring S", "isotope": "7Li", "quadrupole_coupling_size_MHz": 0.066, "highest_NQR_line_MHz": 0.036}, "Li3": {"Vzz_1e21_V_per_m2": -0.073, "asymmetry": 0.29, "Vzz_axis": "at 17° to its shortest bond (to S)", "isotope": "7Li", "quadrupole_coupling_size_MHz": 0.071, "highest_NQR_line_MHz": 0.036}, "Sn": {"Vzz_1e21_V_per_m2": 4.51, "asymmetry": 0.17}, "S1": {"Vzz_1e21_V_per_m2": 12.3, "asymmetry": 0.02, "isotope": "33S", "quadrupole_coupling_size_MHz": 20.7, "highest_NQR_line_MHz": 10.3}, "S2": {"Vzz_1e21_V_per_m2": 14.4, "asymmetry": 0.02, "isotope": "33S", "quadrupole_coupling_size_MHz": 24.2, "highest_NQR_line_MHz": 12.1}, "S3": {"Vzz_1e21_V_per_m2": 14.2, "asymmetry": 0.13, "isotope": "33S", "quadrupole_coupling_size_MHz": 23.8, "highest_NQR_line_MHz": 11.9}}}, "structure": {"cell": {"a": 14.254, "b": 7.89, "c": 6.349}, "sites": [["Li", "4a", 0, 0, 0], ["Li", "4c", 0.0911, 0.25, 0.3732], ["Li", "8d", 0.1775, 0.5041, 0.822], ["Sn", "4c", 0.4084, 0.25, 0.8578], ["S", "4c", 0.0692, 0.25, 0.7648], ["S", "4c", 0.418, 0.25, 0.2342], ["S", "8d", 0.1603, 0.0003, 0.2135]], "relaxed_in": "r²SCAN", "starting_structure": "a calculated one from the Materials Project"}, "ground_state": {"method": "r²SCAN", "program": "dft", "energy_above_hull_meV_per_atom": 0, "magnetic_order": "none"}, "notes_on_the_results": {"notes": ["The remaining notes are on the crystal's structure and ground state.", "Learned potentials relaxed some other structures of this formula and put them higher, and DFT didn't calculate them, so one may still be lower."]}, "run_times": {"this_property": ["r²SCAN single point with electric field gradients (36 atoms, 60 k-points): 11 s on 16 vCPUs (AMD EPYC)."]}}